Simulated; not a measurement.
{"formula": "YbPo", "space_group": "Fm-3m", "property": "plasma frequency and Fermi velocity", "method": {"name": "r²SCAN+rVV10", "program": "The DFT code and BoltzTraP2 26.3.1", "known_error": "In our tests on 28 metals, its plasma frequencies missed the measured ones by 13% in the median and were mostly too high, most of all in the magnets Fe and FeSn, at 1.7 and 2.6 times the measured."}, "notes": ["BoltzTraP2 interpolated the bands from 256 irreducible k-points. The sums over the Fermi surface are at 300 K, without spin–orbit coupling. The plasma frequency is Drude's, unscreened. All electrons are taken to have one mean free path λ, which isn't calculated. Correlations that make electrons heavier are left out.", "The remaining notes are on the crystal's structure and ground state.", "Nearly all the compounds of Po from which the hull is built are copies of like elements' compounds, so a missing competing phase is likelier than usual.", "r²SCAN binds trivalent Yb too weakly, by about 0.6 eV for each Yb atom beyond its usual error, and divalent YbCl₂ by 0.4, in our tests against measurement. It also puts Yb's filled 4f levels too high, which narrows the gap of a compound of divalent Yb or closes it."], "caution": "Some of these results are doubtful; see the notes after them.", "values": {"plasma_frequency_eV": 1.01, "rms_fermi_velocity_1e5_m_per_s": 2.32, "resistivity_times_mean_free_path_1e-16_ohm_m2": 152}, "structure": {"cell": {"a": 6.407}, "sites": [["Yb", "4a", 0, 0, 0], ["Po", "4b", 0.5, 0.5, 0.5]], "relaxed_in": "r²SCAN+rVV10", "starting_structure": "a measured one from the Crystallography Open Database"}, "ground_state": {"method": "r²SCAN+rVV10", "program": "dft", "energy_above_hull_meV_per_atom": 0, "magnetic_order": "none"}, "notes_on_the_results": {"notes": ["On their own k-mesh, these sums have 0.24 states per eV and atom at the Fermi level.", "In this method it has few carriers, whose number rests on a slight overlap of the bands, so these figures are only rough.", "The remaining notes are on the crystal's structure and ground state.", "Its volume ends 6% smaller than in the measured structure from which it began, which is beyond the usual error.", "One compound that might be among its lowest competing phases, Yb₂Po₃ (structure by analogy, space group P2_1/m, with 30 atoms in its primitive cell), went uncalculated, so the energy above the hull may be too low.", "Spin–orbit coupling takes the ground state's density of states at the Fermi level from 0.28 to 4.67 per eV per atom. So large a change may come from a sharp peak, and is then unreliable."]}, "run_times": {"this_property": ["r²SCAN+rVV10 single point with band energies, 5 runs (2 atoms, 9×9×9 k-mesh): from 10 s (bands at 47 k-points) to 15 s (bands at 320 k-points) on 4 vCPUs (AMD EPYC), summing to 62 s.", "BoltzTraP2, band interpolation and Boltzmann transport, 3 runs (2 atoms, 8 bands): from 18 s (120 irreducible k-points) to 19 s (47 irreducible k-points) on 4 vCPUs (AMD EPYC), summing to 55 s.", "Together these used 7.8 vCPU-minutes."]}}